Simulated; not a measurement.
{"title": "Cl• breaking the Si–Si back bond of (*Si)₂SiCl₂, on Si(111), with one Cl on each top Si atom (after 1 Cl₂)", "sort": "a radical's attack on a back bond", "process": "chemical etching, by neutral molecules or atoms in a vacuum, with no ions, light or solvent", "equation": "(*Si)₂SiCl₂ + Cl(g) → (*Si)SiCl₃ + *Si•", "notation": "A star marks an atom that is bound to the rest of the solid, a dot a dangling bond, and (g) one molecule or atom in the gas.", "surface": "Si(111), with one Cl on each top Si atom. The surface had already been through (*Si)₃SiCl + Cl₂(g) → (*Si)₂SiCl₂ + *SiCl. Each earlier step gave the lowest such product that a search found, whatever its barrier. Cl74 also leans on Si46, at 2.6 Å, which the site's formula leaves out.", "molecules": ["Cl, chlorine atom"], "series": [{"series": "A radical breaks one of a surface atom's bonds (the surface: Si(111), with one Cl on each top Si atom; the site: 1; the bond: to *Si (a back bond); the atom's end groups: Cl₂; the atom's bonds to the solid: 2; the atom that the radical attacks: the reacting one; the earlier steps: 1 × Cl₂)", "what_changes": "the etchant", "here": "Cl"}, {"series": "A radical breaks one of a surface atom's bonds (the etchant: Cl; the atom's end groups: Cl₂; the atom's bonds to the solid: 2; the atom that the radical attacks: the reacting one; the earlier steps: 1 × Cl₂; the kind of bond: one to the solid)", "what_changes": "the surface and its site, and where an atom has unlike bonds the one that breaks", "here": "Si(111), with one Cl on each top Si atom; site 1; (*Si)₂SiCl₂; bond to *Si (a back bond)"}, {"series": "A radical breaks one of a surface atom's bonds (the etchant: Cl; the surface: Si(111), with one Cl on each top Si atom; the site: 1; the atom's end groups at first: Cl; the atom that the radical attacks: the reacting one; the kind of bond: one to the solid; the earlier steps' gas: Cl₂)", "what_changes": "the number of earlier steps on that atom", "here": "1, (*Si)₂SiCl₂, bond to *Si (a back bond)"}, {"series": "A radical breaks one of a surface atom's bonds (the etchant: X; the surface: Si(111), with one X on each top Si atom; the site: 1; the bond: to *Si (a back bond); the atom's end groups: X₂; the atom's bonds to the solid: 2; the atom that the radical attacks: the reacting one; the earlier steps: 1 × X₂)", "what_changes": "the halogen X", "here": "Cl"}], "method": {"slab": "The slab was cut from the bulk crystal, with 3 bilayers and an H-capped back. The lowest bilayer and its H are held. For this record DFT relaxed all but the 27 held atoms of the slab's 74 (Si₅₄H₉Cl₁₁), in a periodic cell of 11.53 by 11.53 Å at 120° (1.15 nm²) that is 27.5 Å high.", "dft": "Plane-wave PAW DFT, with a cutoff of 510 eV (around which the plane waves fade out), a 2×2 mesh of k-points shifted from Γ by 0.5 and 0.5 of a step, Gaussian smearing of 0.01 eV and a dipole correction. Each gas is one molecule in a box, at the same cutoff. Structures were converged on r²SCAN+rVV10's own forces, to 0.03 eV/Å unless a doubt says otherwise, by our optimiser, in which a learned potential only chooses the next point. Each energy is then a single point with a search for lower electronic states, magnetic ones included. The values in HSE06-D3(BJ), rev-vdW-DF2 and RPBE are such single points on r²SCAN+rVV10's structures, and not those methods' own minima or saddles. RPBE has no dispersion term, so can put a state that dispersion binds, as it does a large adsorbed molecule, far too high.", "search": "Paths were searched with the potential PET-MAD (PET-MAD-S 1.6, learned from r²SCAN without spin), with D3(BJ) added. From 2 choices of reacting atoms it relaxed 102 poses with the bonds half made, tried to climb from 9 of them to saddles, and drove the bonds from 10 other starts, and found 3 paths, repeats included. The lowest paths, if any, were then tried in DFT. Each saddle has a negative curvature in DFT, and was followed down on both sides. A lower path, or another reaction altogether, may exist. Any barrier between the gas and the path's start wasn't searched for in DFT. Beside those counts, a second search from 27 new starts, with another learned potential, offered DFT no further path. Paths that begin after some other reaction were refused. That was so for 10 of the first search's tries, so another reaction may come first. The lowest product was also sought by a second search, from new starts. Products with no other broken bond were also sought from every side of the bond. The searches for paths gave DFT none of this step. In a further try DFT led the etchant to the bond along 5 open lines, which PET-MAD had helped to choose. On a line, one of the etchant's atoms was held near points 0.2 Å apart while the rest relaxed roughly, and was then let go. Saddles were sought freely from the humps of any line that ended as asked. Of 5 starts, 1 gave the step's new bonds with no other change, and 4 took the etchant to another atom or bond. The path that is given came from that try.", "clusters": "A value “on a cluster” is the slab's in HSE06-D3(BJ), plus the named method's less HSE06-D3(BJ)'s on H15Cl4Si7, which is cut from each structure around the reacting atoms, with H on its 15 cut bonds. A gas is its own cluster. Those runs are the DFT code's, all-electron and scalar-relativistic, with the functionals in x2c-TZVPPall with added diffuse functions, and with no counterpoise correction. CCSD(T) is on restricted Hartree–Fock orbitals, with a frozen core and frozen natural orbitals, in x2c-TZVPPall, and MP2 adds the step to x2c-QZVPPall with diffuse functions, without extrapolating. Whatever the cluster leaves out, such as most of a molecule's binding by dispersion, stays the hybrid's. As a test of the cut, the change from r²SCAN+rVV10 to HSE06-D3(BJ) in the barrier differs by 0.00 eV between cluster and slab, or 1% of that value.", "zero_point_terms": "They are harmonic, from the vibrations of 10 atoms at and around the reacting bonds, with all the others held.", "warnings": "The optimiser's points go through the program's interface for dynamics, which can warn of a trajectory's energy whenever the search jumps to an unrelated structure. A real change of electronic state at a given structure shows against its single point, and is then listed as a doubt."}, "known_errors": ["For five abstractions of H from silanes and germane by H or Br atoms in the gas, whose measured activation energies are 0.03 to 0.22 eV, r²SCAN+rVV10 and HSE06-D3(BJ) gave no barrier, and CCSD(T) on r²SCAN+rVV10's paths was 67% too low, so all missed our mark. The highest step of one atom's removal didn't predict the measured activation energies of eight whole etches of Si and SiO₂, and missed our mark. Three of those, all by halogens or their atoms, had a stage for which no path to a stable product was found, and the other five were off by 0.8 eV on average (about 80%).", "In a random 44 steps with a whole barrier, a harder search from another seed moved that by a mean 0.04 eV (3%), and lowered no highest saddle by over 0.05 eV, but in two it found only a barrier 0.3 or 0.5 eV (5 or 48%) higher. Of eight with a partial or stray path, it lowered one by 1.05 eV (75% of those barriers' mean). Of 11 with no barrier, it gave a saddle in one. ", "Energies are electronic ones, extrapolated to no smearing, with no zero-point, thermal or entropy terms and no spin–orbit coupling. They hold for this slab and coverage, and the slab's size wasn't varied for this case.", "A surface that earlier steps prepared may not be in its lowest form. ", "A radical's barrier depends on the side from which it comes, and even a harder search can miss the best side. "], "doubts": ["Semilocal DFT spreads an unpaired electron too widely, which usually lowers a radical's barriers, and can remove them.", "Spin–orbit coupling is left out. It lowers a free halogen atom more than a bound one, so energies from the gas are too low, slightly for Cl and most for I.", "Some of these results are doubtful; see the notes after them."], "reacting_bonds": {"mechanism_searched": "The radical binds to the reacting Si atom, and the bond parts. An attack on the bond's other atom is another step.", "site_and_mechanism": "directly", "bonds_to_form": ["Si46–Cl75"], "bonds_to_break": ["Si46–Si45"]}, "outcome": "One saddle was found on the path. A free etchant may well be drawn to another atom first.", "values": [{"quantity": "barrier", "definition": "The energy of the saddle less that of the path's start.", "eV": {"r²SCAN+rVV10": 0.28, "CCSD(T) on a cluster": 0.68, "HSE06-D3(BJ)": 0.46, "rev-vdW-DF2": 0.17, "RPBE": 0.55, "ωB97M-V on a cluster": 0.57}, "agreement": "The slab's 3 methods with dispersion span 0.29 eV, or 104% of r²SCAN+rVV10's value.", "zero_point_term_to_add_eV": {"r²SCAN+rVV10": -0.01}}, {"quantity": "saddle's energy from the gas", "definition": "The energy of the saddle less that of the reactants apart. It's negative where the saddle lies below the gas's level.", "eV": {"r²SCAN+rVV10": -0.11, "CCSD(T) on a cluster": 0.56, "HSE06-D3(BJ)": 0.15, "rev-vdW-DF2": -0.35, "RPBE": 0.33, "ωB97M-V on a cluster": 0.37}, "agreement": "The slab's 3 methods with dispersion disagree on the sign, and span 0.50 eV, or 455% of r²SCAN+rVV10's value. RPBE, without dispersion, has the opposite sign to r²SCAN+rVV10. CCSD(T) on a cluster has the opposite sign to r²SCAN+rVV10. ωB97M-V on a cluster has the opposite sign to r²SCAN+rVV10.", "zero_point_term_to_add_eV": {"r²SCAN+rVV10": -0.01}}, {"quantity": "reverse barrier", "definition": "The energy of the saddle less that of the path's end.", "eV": {"r²SCAN+rVV10": 2.46, "CCSD(T) on a cluster": null, "HSE06-D3(BJ)": 2.36, "rev-vdW-DF2": 2.22, "RPBE": 2.58, "ωB97M-V on a cluster": null}, "agreement": "The slab's 3 methods with dispersion span 0.24 eV, or 10% of r²SCAN+rVV10's value.", "zero_point_term_to_add_eV": {"r²SCAN+rVV10": -0.01}}, {"quantity": "adsorption energy", "definition": "The energy of the path's start less that of the reactants apart. It's negative where the gas binds, before it reacts. Only places near the reacting sites were searched.", "eV": {"r²SCAN+rVV10": -0.4, "CCSD(T) on a cluster": -0.12, "HSE06-D3(BJ)": -0.31, "rev-vdW-DF2": -0.52, "RPBE": -0.22, "ωB97M-V on a cluster": -0.2}, "agreement": "The slab's 3 methods with dispersion agree on the sign, and span 0.21 eV, or 53% of r²SCAN+rVV10's value. RPBE, without dispersion, has the same sign as r²SCAN+rVV10.", "zero_point_term_to_add_eV": {"r²SCAN+rVV10": 0.01}}, {"quantity": "reaction energy", "definition": "The energy of the path's end less that of the reactants apart. It's negative where the step releases energy. The product is the minimum in which this path ends, and may not be the lowest.", "eV": {"r²SCAN+rVV10": -2.57, "CCSD(T) on a cluster": null, "HSE06-D3(BJ)": -2.21, "rev-vdW-DF2": -2.58, "RPBE": -2.24, "ωB97M-V on a cluster": null}, "agreement": "The slab's 3 methods with dispersion agree on the sign, and span 0.37 eV, or 14% of r²SCAN+rVV10's value. RPBE, without dispersion, has the same sign as r²SCAN+rVV10.", "zero_point_term_to_add_eV": {"r²SCAN+rVV10": 0.01}}], "notes": ["CCSD(T) on a cluster gave no energy for the path's end. A closed shell or a doublet on the cluster can't stand for the slab's spin.", "HSE06-D3(BJ)'s values, and those on a cluster that build on them, are less sure, since the program warned of the path's end (dispersion reference change).", "D3's coefficients for Si switch near these structures, by a step of about 0.05 eV for each such atom, so HSE06-D3(BJ)'s values, and any that build on them, are less sure.", "ωB97M-V on a cluster gave no energy for the path's end. A closed shell or a doublet on the cluster can't stand for the slab's spin."], "states": {"about": "All of these are r²SCAN+rVV10's, unless a key names another method. An atom's number is its place in the cell, and a bonded neighbour is any atom within about 1.3 times the sum of the covalent radii, which at a saddle can be a mere contact. Energies count from the surface before the step, with any arriving gas far away. An imaginary wavenumber is from DFT's curvature along a direction that the optimiser's model gave, so its size is a lower limit. Bader's charges are left out where their basins were doubtful, and on a slab with covalent bonds between like atoms, where their signs can mislead. Löwdin's are on another scale, and are too positive by the electrons that their orbitals miss, as their mean shows. Atoms' moments are Hirshfeld's. A slab's gap and edges are those of the whole thin slab at its k-points, surface states and underside included, so they aren't the material's own. Those points omit Γ, so they can overstate even the slab's gap, and serve only to compare states. The dipole is the whole cell's, and is positive where its positive end is on top.", "in_order": [{"state": "the surface before the step", "is": "a minimum", "lengths_Å": {"Si46–Si45": 2.42}, "bonded_neighbours_Å": {"Si45": "Si54 2.30, Si48 2.35, Si46 2.42, Si30 2.47", "Si46": "Cl64 2.05, Cl73 2.06, Cl74 2.61, Si45 2.42, Si43 2.42"}, "loewdin_charges_e": {"Si45": -0.02, "Si46": 0.63, "mean of all atoms": 0.05}, "gap_eV": {"r²SCAN+rVV10": 1.47, "HSE06-D3(BJ)": 1.9}, "band_edges_from_the_vacuum_eV": {"r²SCAN+rVV10": {"highest_filled": -6.08, "lowest_empty": -4.61}, "HSE06-D3(BJ)": {"highest_filled": -6.4, "lowest_empty": -4.51}}, "dipole_e_Å": -0.67}, {"state": "the arriving gas", "is": "an atom of Cl", "bonded_neighbours_Å": {"Cl75": "none"}, "loewdin_charges_e": {"Cl75": 0.01, "mean of all atoms": 0.01}, "moments_muB": {"molecule": 1.0, "Cl75": 1.0}}, {"state": "the path's start", "is": "a minimum", "energy_eV": -0.4, "lengths_Å": {"Si46–Cl75": 4.03, "Si46–Si45": 2.43}, "bonded_neighbours_Å": {"Si45": "Si54 2.30, Si48 2.35, Si46 2.43, Si30 2.47", "Si46": "Cl73 2.05, Cl64 2.09, Cl74 2.58, Si43 2.42, Si45 2.43", "Cl75": "none"}, "loewdin_charges_e": {"Si45": 0.0, "Si46": 0.61, "Cl75": -0.22, "mean of all atoms": 0.05}, "moments_muB": {"cell": 1.0, "Cl75": 0.72, "Cl64": 0.17}, "gap_eV": {"r²SCAN+rVV10": 0.58, "HSE06-D3(BJ)": 1.16}, "dipole_e_Å": -1.04}, {"state": "the saddle", "is": "a saddle", "energy_eV": -0.11, "lengths_Å": {"Si46–Cl75": 2.77, "Si46–Si45": 2.52}, "angles_deg": {"Si45–Si46–Cl75": 173}, "imaginary_wavenumber_per_cm": 210, "bonded_neighbours_Å": {"Si45": "Si54 2.31, Si48 2.35, Si30 2.49, Si46 2.52, Cl74 2.71", "Si46": "Cl73 2.05, Cl64 2.07, Si43 2.47, Si45 2.52", "Cl75": "none"}, "loewdin_charges_e": {"Si45": -0.02, "Si46": 0.66, "Cl75": -0.3, "mean of all atoms": 0.05}, "moments_muB": {"cell": 1.0, "Cl75": 0.45, "Cl64": 0.15, "Cl65": 0.11}, "gap_eV": {"r²SCAN+rVV10": 0.27, "HSE06-D3(BJ)": 0.59}, "dipole_e_Å": -0.81}, {"state": "the path's end", "is": "a minimum", "energy_eV": -2.57, "lengths_Å": {"Si46–Cl75": 2.05, "Si46–Si45": 4.75}, "bonded_neighbours_Å": {"Si45": "Si48 2.31, Si54 2.31, Si30 2.32, Cl74 2.32", "Si46": "Cl64 2.03, Cl73 2.03, Cl75 2.05, Si43 2.52", "Cl75": "Si46 2.05"}, "loewdin_charges_e": {"Si45": 0.13, "Si46": 0.85, "Cl75": -0.2, "mean of all atoms": 0.05}, "gap_eV": {"r²SCAN+rVV10": 0.0, "HSE06-D3(BJ)": 0.0}, "dipole_e_Å": -0.72, "other_bonds_since_the_reactants": "Si45–Cl74 formed, and Si46–Cl74 parted"}]}, "structures": {"about": "Positions in Å of the reacting groups and the atoms that hold them, with the vacuum along +z. The minima and saddles are r²SCAN+rVV10's. The slab is periodic in its plane, so two bonded atoms may be printed a cell apart.", "the path's start": "Si30 3.80 2.22 11.55; Si43 1.72 5.43 14.02; Si45 3.60 2.07 14.00; Si46 3.07 3.98 15.41; Si48 5.64 1.07 14.63; Si54 1.71 0.89 14.56; Cl64 2.22 3.38 17.22; Cl73 4.69 4.86 16.31; Cl74 4.36 4.65 13.27; Cl75 2.29 5.29 19.15", "the saddle": "Si30 3.77 2.20 11.57; Si43 1.80 5.46 14.15; Si45 3.55 2.10 14.05; Si46 3.08 3.97 15.66; Si48 5.60 1.10 14.62; Si54 1.68 0.84 14.55; Cl64 2.39 2.98 17.34; Cl73 4.99 4.38 16.29; Cl74 4.37 4.58 13.31; Cl75 2.47 5.80 17.65", "the path's end": "Si30 3.82 2.20 11.36; Si43 1.79 5.67 14.50; Si45 3.80 2.01 13.67; Si46 2.45 5.23 16.89; Si48 5.75 1.12 14.54; Si54 1.89 1.02 14.50; Cl64 2.30 3.21 17.14; Cl73 4.35 5.58 17.54; Cl74 4.22 4.21 14.28; Cl75 1.24 6.03 18.34"}, "notes_on_the_results": {"doubts": ["The layer is crowded, with a Cl of the reacting atom 3.05 Å from another atom's, and the energies include that strain or its relief.", "By the path's end, Si46–Cl74 parted too. The equation doesn't show that, and the energies include it.", "In the path's end the total moment doesn't fit the number of electrons, since levels are partly filled over the k-points. That is no true spin state of one reacting site.", "In the surface before the step Cl74 lies 2.2 Å under Si46, where it may not get directly from the gas.", "In the path's end Cl74 bridges Si37 and Si45, which the equation doesn't show."]}, "run_times": ["search for the lowest product with the learned potential PET-MAD and D3(BJ), 2 runs (74 to 75 atoms): 124 to 251 s each on 16 vCPUs (AMD EPYC).", "r²SCAN+rVV10 relaxation, with the learned potential PET-MAD choosing the steps, 13 runs (72 to 75 atoms): 22 to 1,551 s each on 16 vCPUs (AMD EPYC, Intel Xeon).", "r²SCAN+rVV10 single point, with a search for lower electronic states, 19 runs (72 to 75 atoms): 39 to 382 s each on 16 vCPUs (AMD EPYC, Intel Xeon).", "r²SCAN+rVV10 relaxation of a molecule in the DFT code, with the learned potential PET-MAD choosing the steps, 2 runs (1 to 2 atoms): 10 to 75 s each on 8 vCPUs (AMD EPYC).", "r²SCAN+rVV10 single point of a molecule in the DFT code, with a search for lower electronic states, 2 runs (1 to 2 atoms): 13 to 127 s each on 8 vCPUs (AMD EPYC).", "relaxations with the learned potential PET-MAD and D3(BJ) (74 atoms): 126 s on 8 vCPUs (AMD EPYC).", "search for the step's paths with the learned potential PET-MAD and D3(BJ), 2 runs (75 atoms): 1,415 to 2,133 s each on 16 vCPUs (AMD EPYC).", "starts for a second search with the learned potential PET-MAD and D3(BJ), 2 runs (75 atoms): 162 to 238 s each on 8 vCPUs (AMD EPYC).", "searches for saddles and their ends with a learned potential, and not DFT, 2 runs (75 atoms): 22 to 94 s each on one shared H100.", "r²SCAN+rVV10 search for saddles and their ends in the DFT code, with the learned potential PET-MAD choosing the steps, 2 runs (75 atoms): 876 to 3,030 s each on 16 vCPUs (AMD EPYC, Intel Xeon).", "rev-vdW-DF2 single point of a molecule in the DFT code, with a search for lower electronic states (1 atoms): 102 s on 8 vCPUs (AMD EPYC).", "RPBE single point of a molecule in the DFT code, with a search for lower electronic states (1 atoms): 35 s on 8 vCPUs (AMD EPYC).", "HSE06-D3(BJ) single point of a molecule in the DFT code, with a search for lower electronic states (1 atoms): 33 s on 8 vCPUs (AMD EPYC).", "rev-vdW-DF2 single point, with a search for lower electronic states, 3 runs (74 to 75 atoms): 34 to 109 s each on 16 vCPUs (AMD EPYC, Intel Xeon, Intel Xeon 6975P-C).", "RPBE single point, with a search for lower electronic states, 3 runs (74 to 75 atoms): 24 to 107 s each on 16 vCPUs (AMD EPYC).", "HSE06-D3(BJ) single point, with a search for lower electronic states, 2 runs (74 to 75 atoms): 16 to 21 s each on one H100.", "HSE06-D3(BJ) single point, with a search for lower electronic states (75 atoms): 18 s on one H200.", "r²SCAN+rVV10 force constants by finite differences in the DFT code, 11 runs (74 to 75 atoms): 506 to 2,182 s each on 16 vCPUs (AMD EPYC, AMD EPYC 9755, Intel Xeon, Intel Xeon 6975P-C, Intel Xeon Platinum 8488C).", "r²SCAN+rVV10 force constants by finite differences in the DFT code (1 atoms): 80 s on 8 vCPUs (AMD EPYC).", "rev-vdW-DF2 single points on 3 structures in the DFT code, with a search for lower electronic states, 2 runs (75 atoms): 178 to 190 s each on 16 vCPUs (AMD EPYC).", "RPBE single points on 3 structures in the DFT code, with a search for lower electronic states, 2 runs (75 atoms): 174 to 331 s each on 16 vCPUs (AMD EPYC, Intel Xeon).", "HSE06-D3(BJ) single points on 3 structures in the DFT code, with a search for lower electronic states, 2 runs (75 atoms): 48 to 55 s each on one H100.", "search for open lines to the bond with the learned potential PET-MAD and D3(BJ) (75 atoms): 568 s on 16 vCPUs (Intel Xeon).", "r²SCAN+rVV10 search for a direct attack in the DFT code, with the learned potential PET-MAD choosing the steps, 5 runs (75 atoms): 797 to 2,465 s each on 16 vCPUs (AMD EPYC, Intel Xeon).", "first guesses at the step's saddles with the learned potential PET-MAD and D3(BJ) (75 atoms): 201 s on 16 vCPUs (AMD EPYC).", "relaxations with a learned potential, and not DFT (75 atoms): 32 s on one shared H100.", "checks of the proposed structures with the learned potential PET-MAD and D3(BJ) (75 atoms): 15 s on 8 vCPUs (Intel Xeon).", "search for an intact product with the learned potential PET-MAD and D3(BJ) (75 atoms): 246 s on 16 vCPUs (AMD EPYC).", "single points of a molecule or a capped cluster in HSE06-D3(BJ), ωB97M-V, r²SCAN+rVV10, in a triple-zeta basis, in the DFT code, 4 runs (1 to 26 atoms): 4 to 217 s each on 8 vCPUs (AMD EPYC, Intel Xeon).", "CCSD(T) of a molecule or a capped cluster in a triple-zeta basis, with MP2 in a quadruple-zeta one, in the DFT code, 3 runs (25 to 26 atoms): 154 to 7,349 s each on 32 vCPUs (AMD EPYC, Intel Xeon).", "CCSD(T) of a molecule or a capped cluster in a triple-zeta basis, with MP2 in a quadruple-zeta one, in the DFT code (1 atoms): 3 s on 8 vCPUs (AMD EPYC)."]}